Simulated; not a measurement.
{"formula": "Cs2SrIrO6", "space_group": "Fm-3m", "property": "magnetic ground state among collinear orders", "method": {"name": "r²SCAN", "program": "The DFT code, and the DFT code for spin–orbit coupling, in r²SCAN's locally collinear form", "known_error": "On oxides and halides that come out as metals without a U in our tests, it told rightly whether a magnet has a net moment or is an antiferromagnet in 25 of 44, and gave moments to 32 of 38 that have no magnetic order. Its competing phases and elements may have used any of our builds. Put on one zero, their energies agreed within 0.13 meV per atom in nine of ten, but about one magnetic run in fifty ended in another state."}, "notes": ["The moments are spins alone, and a site's is that within a sphere whose radius is about 0.4 of its atom's shortest bond. That holds only a third to three quarters of a 4d or 5d ion's spin.", "The values with spin–orbit coupling rest on a further run, with no atom moved and the spins started along c. All the others leave it out.", "The polarisation is averaged over about 0.1 eV.", "Without a U, r²SCAN can turn an insulating oxide or halide with moments into a metal.", "The magnetic orders were compared without spin–orbit coupling, which is strong on Ir, and can change which is lowest.", "r²SCAN can give a metal moments that are too large, or that the real one lacks, and can choose the wrong order."], "caution": "Some of these results are doubtful; see the notes after them.", "values": {"magnetic_order": "ferromagnetic", "kind_of_order_is_decided_in_this_method": true, "net_moment_μB_per_formula_unit": 0.88, "magnetisation_T": 0.061, "site_moments_μB": {"Ir": 0.33, "O": 0.05}, "spin_polarisation_at_fermi_level_percent": 72, "with_spin_orbit": {"sizes_of_spin_moments_μB": {"Ir": 0.25}, "net_spin_moment_μB_per_formula_unit": 0.7}, "without_it_on_the_same_k_points": {"sizes_of_spin_moments_μB": {"Ir": 0.33}, "net_spin_moment_μB_per_formula_unit": 0.88}, "list_of_orders": [{"order": "parallel spins", "energy_meV_per_magnetic_atom": 0}, {"order": "spins opposed in half of the Ir–Ir pairs at 6.20 Å", "energy_meV_per_magnetic_atom": 9.6}, {"order": "spins opposed in 7/12 of the Ir–Ir pairs at 6.20 Å", "energy_meV_per_magnetic_atom": 11.1}, {"order": "spins opposed in 2/3 of the Ir–Ir pairs at 6.20 Å", "energy_meV_per_magnetic_atom": 14.8}]}, "structure": {"cell": {"a": 8.763}, "sites": [["Cs", "8c", 0.25, 0.25, 0.25], ["Sr", "4a", 0, 0, 0], ["Ir", "4b", 0.5, 0.5, 0.5], ["O", "24e", 0.2863, 0, 0]], "relaxed_in": "r²SCAN", "starting_structure": "a calculated one from the Open Quantum Materials Database"}, "ground_state": {"method": "r²SCAN", "program": "The DFT code, and the DFT code for spin–orbit coupling, in r²SCAN's locally collinear form", "energy_above_hull_meV_per_atom": 41}, "notes_on_the_results": {"notes": ["By their coarse meshes of k-points, the list's energies can be several meV off.", "This is the lowest state found from nine collinear starts. The list's distances and energies, per Ir, are from rougher runs with fewer k-points, on the structure relaxed from parallel spins. With the full k-points, and relaxed only where that promised a gain, the best other state lies 8.0 meV per Ir higher. The list leaves out the state without moments, which lies at +26.", "It isn't a half-metal: the minority spin has a gap of 0.72 eV, but the Fermi level lies 0.13 eV above it.", "The run with the coupling was started afresh, and also from larger moments. The starts ended within 0.1 meV per atom of each other, and the first is given.", "With spin–orbit coupling, Ir's spin density can point many ways within each atom, and r²SCAN has no unique form for that. The run with it takes the locally collinear form, which follows the spin's direction at each point. The gap and Ir's spin can depend strongly on that choice, and on the code. The projected form, which is the DFT code's default and takes only the spin along one axis, tends to give narrower gaps, and the multicollinear form wider ones. None is known to be the most accurate.", "The integral of the spin density's size, whatever its direction, is 0.74 μB per formula unit with the coupling and 0.92 without it."]}}